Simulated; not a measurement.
{"formula": "Al2TeS4", "space_group": "I4/m", "property": "dielectric response", "method": {"name": "r²SCAN perturbation theory, at 0 K", "program": "dft", "known_error": "In our tests against measurements, in r²SCAN, electronic permittivities of main-group and closed-shell compounds were typically 4% too high (65 crystals), and static ones under 20 were 4% off (85, mostly measured at room temperature)."}, "notes": ["The indices and the reflectance, at normal incidence, hold well below the gap and above the vibrations, and the polarisability is by Clausius and Mossotti's relation. A single permittivity is a mean over directions, and the single index and the reflectance follow from the mean electronic permittivity. The principal indices are listed lowest first, and the birefringence is their spread.", "Tensors have x along a and y in the plane of a and b, and a Born tensor is that of the atom at its site's listed position, with a row for each direction of the field.", "The listed frequencies are harmonic, at Γ and transverse, with each degenerate set given once. Stability away from Γ wasn't calculated.", "The values leave out spin–orbit coupling.", "The remaining notes are on the crystal's structure and ground state.", "The gap in r²SCAN is typically 20 to 30% too narrow, by our tests."], "caution": "Some of these results are doubtful; see the notes after them.", "structure": {"cell": {"a": 7.426, "c": 6.078}, "sites": [["Al", "4d", 0, 0.5, 0.25], ["Te", "2a", 0, 0, 0], ["S", "8h", 0.152, 0.3308, 0]], "relaxed_in": "r²SCAN", "starting_structure": "a calculated one from the Alexandria database"}, "values": {"static_permittivity": 15.6, "electronic_permittivity": 6.2, "ionic_permittivity": 9.36, "refractive_index": 2.49, "principal_refractive_indices": [2.115, 2.657, 2.657], "birefringence": 0.543, "reflectance_below_the_gap": 0.182, "electronic_polarisability_Å3_per_formula_unit": 25.4, "static_permittivity_tensor": [[20.2, 0, 0], [0, 20.2, 0], [0, 0, 6.32]], "electronic_permittivity_tensor": [[7.06, 0, 0], [0, 7.06, 0], [0, 0, 4.47]], "born_charges_e": [{"site": "Al", "mean": 2.64, "tensor": [[2.36, 1.22, 0], [-1.22, 2.36, 0], [0, 0, 3.2]]}, {"site": "Te", "mean": 3.17, "tensor": [[4.85, -0.83, 0], [0.83, 4.85, 0], [0, 0, -0.2]]}, {"site": "S", "mean": -2.11, "tensor": [[-1.02, -0.27, 0], [0.53, -3.77, 0], [0, 0, -1.55]]}], "infrared_active_frequencies_cm-1": [110, 126, 192, 417, 426], "permittivity_that_each_adds": [5.66, 0.05, 2.01, 1.08, 0.57], "other_optical_frequencies_cm-1": [155, 199, 201, 295, 309, 370, 373, 509], "highest_polar_longitudinal_frequency_cm-1": 501}, "ground_state": {"method": "r²SCAN", "program": "dft", "energy_above_hull_meV_per_atom": 21, "magnetic_order": "none"}, "notes_on_the_results": {"notes": ["The k-mesh may be coarse for the vibrations. It wasn't refined further, since a small error in their forces would change the static permittivity by under 4%.", "Of the 9.36 that the ions add to the mean permittivity, 5.66 comes from the vibration at 110 cm⁻¹ (kinetic energy 56% Te, 30% S and 14% Al), 2.01 from that at 192 cm⁻¹ (91% S) and 1.08 from that at 417 cm⁻¹ (61% Al and 38% S). The polar vibrations' mean frequency, weighted by what each adds and taken over inverse squares, is 132 cm⁻¹.", "The lowest optical vibration's kinetic energy is 56% Te, 30% S and 14% Al, and the highest one's 68% Al and 32% S.", "The structure's symmetry forbids piezoelectricity."]}, "run_times": {"this_property": ["r²SCAN DFPT Γ-point phonons, permittivity and Born charges with their ground state (7 atoms, 96 k-points, further k-points of its own for the field's response): 10 s on 16 vCPUs (AMD EPYC)."]}}